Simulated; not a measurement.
{"formula": "Ca5Ge3", "space_group": "I4/mcm", "property": "Seebeck coefficient against doping and temperature", "of": {"carriers": "holes"}, "method": {"name": "Boltzmann equation at a constant relaxation time, on HSE06's bands with spin–orbit coupling, as our own script fitted them to its levels and r²SCAN's", "program": "The DFT code and BoltzTraP2 26.3.1", "known_error": "In our tests on five undoped semimetals at 300 K, it had the wrong sign in two, and missed the measured coefficients by 8 to 79 μV/K, while it gave another, Fe₂VAl, a false gap of about 1 eV. In later tests with the DFT code on ScAs and WSi₂, whose bands overlap by over 1 eV, it had the right signs, and missed their small coefficients by up to 7 μV/K. Our only test on a doped crystal whose bands overlap by over 0.1 eV in r²SCAN was Cu₃SbSe₄, which is really a semiconductor, and there it missed measured coefficients by up to 370 μV/K."}, "notes": ["BoltzTraP2 interpolated the bands from 290 k-points that symmetry leaves distinct, and misses further points near the edges by about 3 meV.", "Each mass is that of one parabolic band with as many holes and the same conductivity or Seebeck coefficient. Those are of the holes alone, and count the undoped crystal's own among them.", "The values without an axis are for grains of all orientations side by side.", "While one sign of carrier conducts, the coefficient depends on how the relaxation time changes with energy, and not on its length. The second set of values has scattering in proportion to the density of states, which in doped crystals missed measurements by more, nearly always falling short, and sometimes had the wrong sign. Among undoped semimetals it had the measured sign in CoSi, NbP, NbAs, TaAs and ScAs, but on r²SCAN's bands not in Fe₂VAl.", "Doping only moves the Fermi level in the static crystal's bands, which is crude at 10²¹ per cm³. Phonon drag and polarons are left out, and whether the crystal can be so doped or so heated isn't calculated."], "caution": "Some of these results are doubtful; see the notes after them.", "values": {"net_doping_per_cm3": [1e+18, 1e+19, 1e+20, 1e+21], "seebeck_coefficient_microvolt_per_K": {"300 K": [0, 3, 22, 61], "600 K": [-20, -19, -5, 61], "900 K": [-36, -35, -26, 42]}, "seebeck_coefficient_with_scattering_by_density_of_states_microvolt_per_K": {"300 K": [-94, -96, -112, -63], "600 K": [-66, -67, -80, -128], "900 K": [-54, -54, -62, -108]}, "seebeck_coefficient_by_axis_microvolt_per_K": {"a": {"300 K": [-28, -26, -10, 67], "600 K": [-49, -48, -37, 46], "900 K": [-65, -65, -59, 11]}, "c": {"300 K": [50, 52, 68, 55], "600 K": [43, 44, 58, 79], "900 K": [44, 45, 54, 89]}}, "conductivity_over_relaxation_time_1e18_per_ohm_m_s": {"300 K": [11, 11, 12, 21], "600 K": [16, 16, 15, 19], "900 K": [20, 20, 20, 20]}, "conductivity_over_relaxation_time_by_axis_1e18_per_ohm_m_s": {"a": {"300 K": [11, 11, 10, 15], "600 K": [16, 16, 15, 15], "900 K": [22, 22, 21, 18]}, "c": {"300 K": [12, 12, 14, 32], "600 K": [14, 15, 15, 27], "900 K": [16, 16, 17, 24]}}, "undoped_seebeck_coefficient_microvolt_per_K": {"300 K": 0, "600 K": -20, "900 K": -36}, "undoped_seebeck_coefficient_with_scattering_by_density_of_states_microvolt_per_K": {"300 K": -93, "600 K": -66, "900 K": -54}, "undoped_seebeck_coefficient_by_axis_microvolt_per_K": {"a": {"300 K": -28, "600 K": -49, "900 K": -65}, "c": {"300 K": 50, "600 K": 43, "900 K": 44}}, "undoped_conductivity_over_relaxation_time_1e18_per_ohm_m_s": {"300 K": 11, "600 K": 16, "900 K": 20}, "undoped_conductivity_over_relaxation_time_by_axis_1e18_per_ohm_m_s": {"a": {"300 K": 11, "600 K": 16, "900 K": 22}, "c": {"300 K": 12, "600 K": 14, "900 K": 16}}, "undoped_carriers_of_each_sign_per_cm3": {"300 K": 9.5e+19, "600 K": 1.7e+20, "900 K": 2.7e+20}, "fermi_level_below_the_valence_band_top_eV": {"300 K": [0.01, 0.01, 0.03, 0.11], "600 K": [-0.04, -0.03, -0.02, 0.08], "900 K": [-0.08, -0.08, -0.06, 0.05]}, "conductivity_mass_in_electron_masses": {"300 K": [0.96, 0.96, 1.0, 1.5], "600 K": [1.5, 1.5, 1.6, 2.0], "900 K": [2.1, 2.2, 2.2, 2.5]}, "seebeck_mass_in_electron_masses": {"300 K": [2.3, 2.4, 2.4, 2.8], "600 K": [2.6, 2.6, 2.6, 2.6], "900 K": [2.6, 2.6, 2.6, 2.6]}, "highest_power_factor_over_relaxation_time_1e10_W_per_m_K2_s": {"300 K": 7.6, "600 K": 7.1, "900 K": 3.6}, "doping_at_that_power_factor_per_cm3": {"300 K": 1e+21, "600 K": 1e+21, "900 K": 1e+21}, "seebeck_coefficient_at_that_power_factor_microvolt_per_K": {"300 K": 61, "600 K": 61, "900 K": 42}, "overlap_of_these_bands_eV": 0.12}, "structure": {"cell": {"a": 7.694, "c": 14.803}, "sites": [["Ca", "4c", 0, 0, 0], ["Ca", "16l", 0.1794, 0.6794, 0.139], ["Ge", "4a", 0, 0, 0.25], ["Ge", "8h", 0.3825, 0.8825, 0]], "relaxed_in": "r²SCAN", "starting_structure": "a measured one from the Crystallography Open Database"}, "ground_state": {"method": "r²SCAN", "program": "dft", "energy_above_hull_meV_per_atom": 1, "magnetic_order": "none"}, "notes_on_the_results": {"notes": ["The bands are r²SCAN's, corrected by a fit to HSE06's own levels at 47 k-points. Near the edges the fit misses a point that is left out of it by about 11 meV, on average.", "The bands have an overlap of 0.12 eV, against an overlap of 0.15 eV in r²SCAN with spin–orbit coupling. A narrow gap or an overlap can change much with the method, and these results with it.", "Within 0.3 eV of their top, the valence bands have maxima at a point near k = (0.33, 0, 0) (4 valleys), at the zone-boundary point k = (0.5, 0.5, 0) (2 valleys, 0.10 eV lower), at a point near k = (0.08, 0.02, 0) (one valley, 0.22 eV lower), at the zone-boundary point k = (0.5, 0.5, 0) (2 valleys, 0.23 eV lower) and further off at other points. Here k is in the reciprocal axes of the conventional cell. Near the valence band's top the fit misses one of HSE06's own levels by 25 meV, so a valley there may be only the fit's, and the holes' masses and coefficients may be well off. Valleys with a barrier of under 15 meV between them count as one.", "If the real crystal has a gap, even HSE06 may leave it too narrow or closed, since the structure was relaxed without one, which can move the bonds that set it.", "The undoped crystal's own electrons and holes change the coefficient by 10 μV/K or more up to 10²¹ per cm³ at 300 K, up to 10²¹ at 600 K and up to 10²¹ at 900 K, and the second set's often at heavier doping and lower temperature too. Those values, of which some even have their sign reversed, hang on the overlap, and on giving electrons and holes the same relaxation time.", "The undoped values hang on the overlap, and the coefficient above all on the assumption that electrons and holes have the same relaxation time.", "The highest power factor is sought among the dopings of 10¹⁷ to 10²¹ per cm³ that give the coefficient the carriers' own sign, and leave the Fermi level within 0.5 eV of the overlap. At 300, 600 and 900 K it is still rising at one of those limits. At 300, 600 and 900 K its coefficient is under 100 μV/K in size, so the carriers' own conduction of heat would leave a poor thermoelectric.", "The remaining notes are on the crystal's structure and ground state.", "The ground state's bands, in r²SCAN, touch or overlap only slightly, and that functional can close a real gap."]}, "run_times": {"this_property": ["r²SCAN+SOC single point with band energies, 10 runs (16 atoms, 147 k-points): from 23 s (bands at 5 k-points) to 84 s (bands at 69 k-points) on 16 vCPUs (AMD EPYC), summing to 8.9 min.", "Gaussian-process model of a hybrid's correction to the bands, 4 runs: 2 to 3 s each on 4 vCPUs (AMD EPYC), summing to 9 s.", "HSE06+SOC single point with band energies, 7 runs (16 atoms, 16 k-points, bands at 6 k-points, light settings): 71 to 88 s each on 32 vCPUs (AMD EPYC), summing to 9.1 min.", "BoltzTraP2, band interpolation and Boltzmann transport (16 atoms, 10 bands, 290 irreducible k-points): 10 s on 4 vCPUs (AMD EPYC).", "BoltzTraP2, band interpolation and search for valleys (16 atoms, 10 bands, 290 irreducible k-points): 8 s on 4 vCPUs (AMD EPYC).", "Together these used 7.3 vCPU-hours."]}}